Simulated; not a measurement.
{"formula": "Co2SiO4", "space_group": "Pnma", "property": "the elastic constants, and the bulk, shear and Young's moduli", "method": {"name": "small strains, starting from the crystal as relaxed in LDA", "program": "our DFT code", "run_in": "LDA", "as_run": ["Our DFT code strained the relaxed crystal, in LDA."], "in_general": "The cell is strained slightly along each independent direction, its atoms are relaxed, and the elastic constants are read from the stresses, in the ground state's own method and magnetic order. The moduli are Hill's means for a dense polycrystal at 0 K. They say how a perfect crystal gives at first, and nothing of when it yields or breaks. Our DFT code, VASP or ABINIT gives the forces and stresses, and our own scripts fit the constants to them. Outside our DFT code they also relax the atoms, and they correct VASP's stress for its cutoff.", "caveats": ["The ground state's runs didn't search the filling of the open d or f shell, so a state of lower energy, perhaps with a gap, may have been missed."]}, "notes": ["Our DFT code strained the relaxed crystal, in LDA."], "values": {"bulk_modulus_in_GPa": 168, "shear_modulus_in_GPa": 56, "Young's_modulus_in_GPa": 152}, "structure": {"cell": {"a": 9.788, "b": 5.709, "c": 4.785}, "sites": [["Co", "4a", 0, 0, 0], ["Co", "4c", 0.2326, 0.25, 0.4913], ["Si", "4c", 0.4075, 0.25, 0.9253], ["O", "4c", 0.0621, 0.25, 0.7145], ["O", "4c", 0.4086, 0.25, 0.2624], ["O", "8d", 0.1644, 0.5226, 0.2744]], "relaxed_in": "LDA", "starting_structure": "a measured one from the Crystallography Open Database"}, "notes_on_the_results": {"notes": ["Elastic constants in GPa (atoms relaxed under strains of about 2%, x along a and y in the plane of a and b): C₁₁ = 206, C₁₂ = 113, C₁₃ = 159, C₂₂ = 231, C₂₃ = 139, C₃₃ = 292, C₄₄ = 66.4, C₅₅ = 68.8, C₆₆ = 46.6.", "A polycrystal, by Hill's mean: bulk modulus 168 GPa, shear modulus 56.2 GPa, Young's modulus 152 GPa, Poisson's ratio 0.35."]}, "run_times": {"this_calculation": ["Our DFT code, LDA relaxation in a fixed cell for the elastic constants, 7 runs (28 atoms, 720 k-points, spin-polarised): from 8.7 min (3 steps) to 18 min (6 steps) on 16 vCPUs, summing to 1.7 h."]}}